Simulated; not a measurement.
{"formula": "LaIrIn4", "space_group": "Pmma", "property": "Mössbauer parameters", "of": {"nucleus": "193Ir"}, "method": {"name": "r²SCAN", "program": "dft", "known_error": "These runs use's own PAW data, which differ from the ground state's."}, "notes": ["Spin–orbit coupling is left out, which can move the gradients at and beside Ir and In. In our tests it moved some heavy elements' by next to nothing, and Bi's in Bi₂Se₃ by over half."], "caution": "The crystal's structure or ground state is in some doubt; see the notes after the results.", "values": {"sites": {"Ir": {"isomer_shift_mm_per_s": -0.37, "quadrupole_splitting_mm_per_s": -1.09, "Vzz_1e21_V_per_m2": -7.0, "asymmetry": 0.25, "Vzz_axis": "along b"}}}, "structure": {"cell": {"a": 8.455, "b": 4.455, "c": 7.519}, "sites": [["La", "2e", 0.25, 0, 0.3901], ["Ir", "2e", 0.25, 0, 0.7943], ["In", "2a", 0, 0, 0], ["In", "2f", 0.25, 0.5, 0.0566], ["In", "4j", 0.0643, 0.5, 0.6866]], "relaxed_in": "r²SCAN", "starting_structure": "a calculated one from the Alexandria database"}, "ground_state": {"method": "r²SCAN", "program": "dft", "energy_above_hull_meV_per_atom": 30, "magnetic_order": "none"}, "notes_on_the_results": {"notes": ["The parameters are for atoms at rest. Velocities are for the γ ray of 73 keV. The splitting has the sign of eQVzz, for the ground level's tabulated quadrupole moment Q of +751 mb (Stone, IAEA, INDC(NDS)-0833, 2021).", "By Löwdin's projections in the DFT code, Ir's d orbitals hold 8.16 electrons, and dxy + dx²−y² − (dxz + dyz)/2 − dz² is −0.04, with z along the axis of Vzz. These counts move charge from anions to cations, so they compare only between sites with like neighbours, and to about 0.03 electron. A positive imbalance makes Vzz more positive, but uneven p orbitals, which aren't counted, often outweigh it.", "The isomer shift is against Ir metal, from the density at the nucleus by a straight line that is fitted to the measured shifts of 7 sites. So few sites make the known error itself unsure, and five of them are complex ions, which we calculated in salts of our own choice.", "The remaining notes are on the crystal's structure and ground state.", "The crystal lies 30 meV per atom above another structure of this formula, one from Alexandria in space group Cmcm."]}, "run_times": {"this_property": ["r²SCAN single point with electric field gradients (12 atoms, 672 k-points): 73 s on 4 vCPUs (Intel Xeon).", "r²SCAN single point with electric field gradients on a coarser k-mesh as a check (12 atoms, 320 k-points): 32 s on 4 vCPUs (Intel Xeon).", "r²SCAN single point (12 atoms, 320 k-points): 13 s on 16 vCPUs (AMD EPYC).", "Together these used 10 vCPU-minutes."]}}